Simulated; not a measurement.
{"formula": "Ga2CrS4", "space_group": "P-1", "property": "one free layer's structure and bands, and the energy to peel it off the crystal", "method": {"name": "r²SCAN+rVV10, with HSE06 for the gap that is marked so", "program": "dft", "known_error": "Layers with moments or a Hubbard U are all but untested against measurement, and in our tests of r²SCAN+rVV10 on others its exfoliation energies lay within the wide scatter of measurements for three crystals and 35% under the one measurement for a fourth, the gaps of 11 monolayers were on average a fifth narrower than tunnelling spectra give on a substrate (which itself narrows them), and the ionisation energies of three dichalcogenides were within 0.15 eV of the usual values on a substrate, so that with the narrow gaps their affinities came out 0.4 to 0.6 eV too large, while wide-gap BN's ionisation energy was 1.5 eV too small. Those tests were all without HSE06."}, "notes": ["The gap is called direct or indirect in the zone of the layer's magnetic cell.", "Here k is in the reciprocal vectors of the layer's cell.", "The layer's values leave out spin–orbit coupling.", "The free layer keeps the order of spins that it has within the crystal, and no other was tried.", "The shortest contact between the crystal's layers is S–S.", "The layer was relaxed with about 14 Å of vacuum between its images, keeping its symmetry, and wasn't tested for distortions or unstable vibrations. Its cell is converged to about 0.3% by its stress, with any steps made between relaxations in fixed cells.", "The space group and the ground state are the bulk crystal's, as are the sizes of the errors in the later notes, though their warnings about the method hold for the layer too.", "The remaining notes are on the crystal's structure and ground state.", "The crystal's structure is within 0.1 Å of space group C2/m.", "r²SCAN+rVV10 can choose the wrong magnetic order, or give one to a crystal that really has none."], "caution": "Some of these results are doubtful; see the notes after them.", "structure": {"free_layer": {"layer_group_in_its_standard_setting": "p-1", "cell": {"a": 3.688, "b": 6.262, "gamma": 90.83}, "columns": ["element", "x", "y", "height_Å", "moment_within_its_sphere_μB"], "atoms": [["Ga", 0.386, 0.2042, -3.51, 0.02], ["Ga", 0.886, 0.7042, -3.51, -0.02], ["Ga", 0.114, 0.2958, 3.51, -0.02], ["Ga", 0.614, 0.7958, 3.51, 0.02], ["Cr", 0.0, 0.0, 0.0, 3.28], ["Cr", 0.5, 0.5, 0.0, -3.28], ["S", 0.3878, 0.8687, -4.52, -0.01], ["S", 0.8878, 0.3687, -4.52, 0.01], ["S", 0.4712, 0.1741, -1.329, 0.01], ["S", 0.9712, 0.6741, -1.329, -0.01], ["S", 0.0288, 0.3259, 1.329, -0.01], ["S", 0.5288, 0.8259, 1.329, 0.01], ["S", 0.1122, 0.6313, 4.52, 0.01], ["S", 0.6122, 0.1313, 4.52, -0.01]], "relaxed_in": "r²SCAN+rVV10"}, "bulk_crystal": {"cell": {"a": 3.61, "b": 3.656, "c": 12.233, "alpha": 93.98, "beta": 90.05, "gamma": 119.01}, "sites": [["Ga", "2i", 0.3655, 0.73, 0.7122], ["Cr", "1a", 0, 0, 0], ["S", "2i", 0.3135, 0.6326, 0.3703], ["S", "2i", 0.3378, 0.6689, 0.8912]], "relaxed_in": "r²SCAN+rVV10", "starting_structure": "a calculated one from the Materials Project"}}, "values": {"exfoliation_energy_meV_per_Å2": 16.5, "exfoliation_energy_meV_per_atom": 27, "layer_band_gap_eV": 0.24, "layer_gap_is_direct": null, "layer_least_direct_gap_eV": 0.32, "layer_least_direct_gap_at": "Γ", "layer_band_gap_hse06_eV": 1.03, "layer_ionisation_energy_eV": 4.01, "layer_electron_affinity_eV": 3.76, "layer_magnetic_order": "antiferromagnetic", "layer_thickness_between_outermost_nuclei_Å": 9.04, "layer_strain_when_freed_percent": 0.0, "layer_spacing_in_the_crystal_Å": 12.19, "shortest_contact_between_layers_Å": 3.79}, "ground_state": {"method": "r²SCAN+rVV10", "program": "dft", "energy_above_hull_meV_per_atom": 62, "magnetic_order": "antiferromagnetic", "kind_of_order_is_decided_in_this_method": false}, "notes_on_the_results": {"notes": ["The layer's gap comes out indirect, with its valence top at a point near k = (0.07, 0.31) and its conduction bottom at Γ, but by under 0.1 eV, too little for the method to settle.", "In HSE06, by the DFT code, at the same positions and without spin–orbit coupling, the layer's gap is 1.03 eV. The crystal's gap in HSE06 is 0.88 eV.", "The cell given is the layer's magnetic one, with 2 times the area of its chemical cell.", "The remaining notes are on the crystal's structure and ground state.", "The crystal's relaxation began in space group P-3m1 with 7 atoms in the primitive cell, and didn't keep that symmetry.", "Learned potentials relaxed some other structures of this formula and put them higher, and DFT didn't calculate them, so one may still be lower.", "The magnetic order is undecided, since the states that were compared may fill their orbitals differently.", "Calculated moments can open a gap as narrow as this crystal's in one that is really a metal, as r²SCAN's do in TaSe₂, though a real gap may also be wider."]}, "run_times": {"this_property": ["r²SCAN+rVV10 single point, 7 runs (14 atoms, spin-polarised): from 19 s (135 k-points) to 40 s (45 k-points, cell with vacuum) on 16 vCPUs, summing to 3.3 min.", "r²SCAN+rVV10 relaxation in a fixed cell, 4 runs (14 atoms, 45 k-points, spin-polarised, cell with vacuum): from 46 s (3 steps) to 86 s (4 steps) on 16 vCPUs, summing to 3.8 min.", "r²SCAN+rVV10 single point with band energies, 3 runs (14 atoms, 45 k-points, spin-polarised, cell with vacuum): from 38 s (bands at 17 k-points) to 49 s (bands at 131 k-points) on 16 vCPUs, summing to 2.2 min.", "HSE06 single point with band energies (14 atoms, 18 k-points, bands at 4 k-points, spin-polarised, cell with vacuum): 3.1 min on 32 vCPUs (AMD EPYC).", "HSE06 single point with band energies, 3 runs (14 atoms, 30 k-points, spin-polarised): from 4.2 min (bands at 6 k-points) to 5.5 min (bands at 7 k-points) on 16 vCPUs, summing to 14 min.", "PBEsol+U single point, 2 runs (14 atoms, 8 k-points, spin-polarised): 6 to 7 s each on 4 vCPUs (AMD EPYC).", "PBEsol+U search for the lowest filling of the orbitals (14 atoms, 8 k-points, spin-polarised, light settings): 10 s on 4 vCPUs (AMD EPYC).", "Together these used 8.0 vCPU-hours."]}}